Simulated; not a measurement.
{"series": "Core levels after adsorption of pyridine on hydroxylated amorphous oxides", "what_changes": "the oxide", "about": "These values are gathered from the members' own records, and the series may have further members that aren't given here. A pair of members is compared in the methods that have both. The methods disagree on it if two put it in opposite orders, each by more than any stated margin, and it's otherwise too close to tell if one is within that margin. Signs are counted likewise. A percentage is null where the mean size is within the margin. Agreement between methods doesn't show that they're right.", "quantities": [{"quantity": "N 1s binding energy from the clean face's vacuum level, in eV", "methods_and_checks": ["Plane-wave PAW DFT in VASP 6.6.1, as the difference of total energies with and without a core hole, corrected on a surface for the hole's periodic images. Each functional takes the same structure, which r²SCAN+rVV10 in our DFT code relaxed, mostly from a learned potential's proposal. Each element's binding energies are tied to one measured line, so the functionals' agreement on their size shows little, and it's their changes between members that test them. The runs have a frozen core, and on our test molecules r²SCAN's 2p shifts of Al, Si, P and S were on average 6 to 7% larger than all-electron PySCF's, by up to 0.6 eV, and some metals' were off by as large a share or more. A small shift whose initial- and final-state parts nearly cancel can be off by a larger one. A member with unlike atoms of an element gives the sort that its note names. Unless the quantity names an element, that atom can be of another element from one member to the next, as the one that binds comes first. Outside metals each face has its own zero, its vacuum level, so a change of binding energy between faces includes that of their potentials, and spectra wouldn't show it as it stands. Members can differ in their site and coverage, and their own records have the known errors."], "members": [{"member": "amorphous Al₂O₃ with 7.2 OH per nm²", "note": "1s of N in pyridine, bonded to 2 C, and to Al of the surface", "r²SCAN": 405.54, "HSE06": 405.61, "PBEsol": 405.57}, {"member": "amorphous SiO₂ with 4.1 OH per nm²", "note": "1s of N in pyridine (which has no bond to the surface), bonded to 2 C; its sort is unchecked against measurements", "r²SCAN": 404.99, "HSE06": 405.02, "PBEsol": 405.04}, {"member": "amorphous InGaZnO₄ with 6.9 OH per nm²", "note": "1s of N in pyridine, bonded to 2 C, and to Zn of the surface; its sort is unchecked against measurements", "r²SCAN": 404.66, "HSE06": 404.77, "PBEsol": 404.67}, {"member": "amorphous HfO₂ with 6.7 OH per nm²", "note": "1s of N in pyridine, bonded to 2 C, and to Hf of the surface; its sort is unchecked against measurements", "r²SCAN": 404.26, "HSE06": 404.35, "PBEsol": 404.27}, {"member": "amorphous Ta₂O₅ with 4.7 OH per nm²", "note": "1s of N in pyridine, bonded to 2 C, and to Ta of the surface; its sort is unchecked against measurements", "r²SCAN": 404.38, "HSE06": 404.47, "PBEsol": 404.44}], "agreement": {"margin": 0.1, "all methods": {"on_each_member's_sign": {"agree": 5, "disagree": 0}, "on_each_pair's_order": {"agree": 10, "disagree": 0}}, "HSE06 against r²SCAN": {"on_each_member's_sign": {"agree": 5, "disagree": 0}, "on_each_pair's_order": {"agree": 10, "disagree": 0}, "mean_difference": 0.078, "mean_absolute_difference_as_percent_of_the_mean_size": 0.0, "mean_absolute_difference_in_changes_between_members_as_percent_of_their_mean_size": 5.7}, "PBEsol against r²SCAN": {"on_each_member's_sign": {"agree": 5, "disagree": 0}, "on_each_pair's_order": {"agree": 10, "disagree": 0}, "mean_difference": 0.032, "mean_absolute_difference_as_percent_of_the_mean_size": 0.0, "mean_absolute_difference_in_changes_between_members_as_percent_of_their_mean_size": 4.4}}}, {"quantity": "shift from free pyridine's N bonded to 2 C, in eV", "methods_and_checks": ["Plane-wave PAW DFT in VASP 6.6.1, as the difference of total energies with and without a core hole, corrected on a surface for the hole's periodic images. Each functional takes the same structure, which r²SCAN+rVV10 in our DFT code relaxed, mostly from a learned potential's proposal. Each element's binding energies are tied to one measured line, so the functionals' agreement on their size shows little, and it's their changes between members that test them. The runs have a frozen core, and on our test molecules r²SCAN's 2p shifts of Al, Si, P and S were on average 6 to 7% larger than all-electron PySCF's, by up to 0.6 eV, and some metals' were off by as large a share or more. A small shift whose initial- and final-state parts nearly cancel can be off by a larger one. A member with unlike atoms of an element gives the sort that its note names. Unless the quantity names an element, that atom can be of another element from one member to the next, as the one that binds comes first. Outside metals each face has its own zero, its vacuum level, so a change of binding energy between faces includes that of their potentials, and spectra wouldn't show it as it stands. Members can differ in their site and coverage, and their own records have the known errors."], "members": [{"member": "amorphous Al₂O₃ with 7.2 OH per nm²", "note": "1s of N in pyridine, bonded to 2 C, and to Al of the surface; counted from free pyridine's N bonded to 2 C", "r²SCAN": 0.96, "HSE06": 0.99, "PBEsol": 0.89}, {"member": "amorphous SiO₂ with 4.1 OH per nm²", "note": "1s of N in pyridine (which has no bond to the surface), bonded to 2 C; counted from free pyridine's N bonded to 2 C; its sort is unchecked against measurements", "r²SCAN": 0.41, "HSE06": 0.4, "PBEsol": 0.36}, {"member": "amorphous InGaZnO₄ with 6.9 OH per nm²", "note": "1s of N in pyridine, bonded to 2 C, and to Zn of the surface; counted from free pyridine's N bonded to 2 C; its sort is unchecked against measurements", "r²SCAN": 0.08, "HSE06": 0.15, "PBEsol": -0.01}, {"member": "amorphous HfO₂ with 6.7 OH per nm²", "note": "1s of N in pyridine, bonded to 2 C, and to Hf of the surface; counted from free pyridine's N bonded to 2 C; its sort is unchecked against measurements", "r²SCAN": -0.32, "HSE06": -0.26, "PBEsol": -0.41}, {"member": "amorphous Ta₂O₅ with 4.7 OH per nm²", "note": "1s of N in pyridine, bonded to 2 C, and to Ta of the surface; counted from free pyridine's N bonded to 2 C; its sort is unchecked against measurements", "r²SCAN": -0.2, "HSE06": -0.14}]}, {"quantity": "C 1s binding energy from the clean face's vacuum level, in eV", "methods_and_checks": ["Plane-wave PAW DFT in VASP 6.6.1, as the difference of total energies with and without a core hole, corrected on a surface for the hole's periodic images. Each functional takes the same structure, which r²SCAN+rVV10 in our DFT code relaxed, mostly from a learned potential's proposal. Each element's binding energies are tied to one measured line, so the functionals' agreement on their size shows little, and it's their changes between members that test them. The runs have a frozen core, and on our test molecules r²SCAN's 2p shifts of Al, Si, P and S were on average 6 to 7% larger than all-electron PySCF's, by up to 0.6 eV, and some metals' were off by as large a share or more. A small shift whose initial- and final-state parts nearly cancel can be off by a larger one. A member with unlike atoms of an element gives the sort that its note names. Unless the quantity names an element, that atom can be of another element from one member to the next, as the one that binds comes first. Outside metals each face has its own zero, its vacuum level, so a change of binding energy between faces includes that of their potentials, and spectra wouldn't show it as it stands. Members can differ in their site and coverage, and their own records have the known errors."], "members": [{"member": "amorphous Al₂O₃ with 7.2 OH per nm²", "note": "1s of C in pyridine, bonded to H, N and C; its own record has a doubt. Its energy was slow to settle, probably as electrons drifted into a level that the hole pulls down, so every functional's value may include some or all of that transfer. Its values, but for PBEsol's, are from a second start, which stops sooner, with less transfer of electrons, and where a transfer is real the first may be the better.", "HSE06": 291.69, "PBEsol": 291.51}, {"member": "amorphous SiO₂ with 4.1 OH per nm²", "note": "1s of C in pyridine (which has no bond to the surface), bonded to H, N and C; its sort is unchecked against measurements", "r²SCAN": 291.31, "HSE06": 291.37, "PBEsol": 291.3}, {"member": "amorphous InGaZnO₄ with 6.9 OH per nm²", "note": "1s of C in pyridine, bonded to H, N and C; its sort is unchecked against measurements", "r²SCAN": 290.97, "HSE06": 291.11, "PBEsol": 290.91}, {"member": "amorphous HfO₂ with 6.7 OH per nm²", "note": "1s of C in pyridine, bonded to H, N and C; its sort is unchecked against measurements", "r²SCAN": 290.5, "HSE06": 290.61, "PBEsol": 290.44}, {"member": "amorphous Ta₂O₅ with 4.7 OH per nm²", "note": "1s of C in pyridine, bonded to H, N and C; its sort is unchecked against measurements", "r²SCAN": 290.43, "HSE06": 290.54, "PBEsol": 290.42}]}, {"quantity": "shift from free pyridine's C bonded to H, N and C, in eV", "methods_and_checks": ["Plane-wave PAW DFT in VASP 6.6.1, as the difference of total energies with and without a core hole, corrected on a surface for the hole's periodic images. Each functional takes the same structure, which r²SCAN+rVV10 in our DFT code relaxed, mostly from a learned potential's proposal. Each element's binding energies are tied to one measured line, so the functionals' agreement on their size shows little, and it's their changes between members that test them. The runs have a frozen core, and on our test molecules r²SCAN's 2p shifts of Al, Si, P and S were on average 6 to 7% larger than all-electron PySCF's, by up to 0.6 eV, and some metals' were off by as large a share or more. A small shift whose initial- and final-state parts nearly cancel can be off by a larger one. A member with unlike atoms of an element gives the sort that its note names. Unless the quantity names an element, that atom can be of another element from one member to the next, as the one that binds comes first. Outside metals each face has its own zero, its vacuum level, so a change of binding energy between faces includes that of their potentials, and spectra wouldn't show it as it stands. Members can differ in their site and coverage, and their own records have the known errors."], "members": [{"member": "amorphous Al₂O₃ with 7.2 OH per nm²", "note": "1s of C in pyridine, bonded to H, N and C; counted from free pyridine's C bonded to H, N and C; its own record has a doubt. Its energy was slow to settle, probably as electrons drifted into a level that the hole pulls down, so every functional's value may include some or all of that transfer. Its values, but for PBEsol's, are from a second start, which stops sooner, with less transfer of electrons, and where a transfer is real the first may be the better.", "HSE06": 0.3, "PBEsol": 0.11}, {"member": "amorphous SiO₂ with 4.1 OH per nm²", "note": "1s of C in pyridine (which has no bond to the surface), bonded to H, N and C; counted from free pyridine's C bonded to H, N and C; its sort is unchecked against measurements", "r²SCAN": -0.03, "HSE06": -0.03, "PBEsol": -0.1}, {"member": "amorphous InGaZnO₄ with 6.9 OH per nm²", "note": "1s of C in pyridine, bonded to H, N and C; counted from free pyridine's C bonded to H, N and C; its sort is unchecked against measurements", "r²SCAN": -0.36, "HSE06": -0.29, "PBEsol": -0.49}, {"member": "amorphous HfO₂ with 6.7 OH per nm²", "note": "1s of C in pyridine, bonded to H, N and C; counted from free pyridine's C bonded to H, N and C; its sort is unchecked against measurements", "r²SCAN": -0.84, "HSE06": -0.79, "PBEsol": -0.95}, {"member": "amorphous Ta₂O₅ with 4.7 OH per nm²", "note": "1s of C in pyridine, bonded to H, N and C; counted from free pyridine's C bonded to H, N and C; its sort is unchecked against measurements", "r²SCAN": -0.91, "HSE06": -0.85, "PBEsol": -0.98}]}, {"quantity": "shift from free pyridine's C bonded to H and 2 C, in eV", "methods_and_checks": ["Plane-wave PAW DFT in VASP 6.6.1, as the difference of total energies with and without a core hole, corrected on a surface for the hole's periodic images. Each functional takes the same structure, which r²SCAN+rVV10 in our DFT code relaxed, mostly from a learned potential's proposal. Each element's binding energies are tied to one measured line, so the functionals' agreement on their size shows little, and it's their changes between members that test them. The runs have a frozen core, and on our test molecules r²SCAN's 2p shifts of Al, Si, P and S were on average 6 to 7% larger than all-electron PySCF's, by up to 0.6 eV, and some metals' were off by as large a share or more. A small shift whose initial- and final-state parts nearly cancel can be off by a larger one. A member with unlike atoms of an element gives the sort that its note names. Unless the quantity names an element, that atom can be of another element from one member to the next, as the one that binds comes first. Outside metals each face has its own zero, its vacuum level, so a change of binding energy between faces includes that of their potentials, and spectra wouldn't show it as it stands. Members can differ in their site and coverage, and their own records have the known errors."], "members": [{"member": "amorphous Al₂O₃ with 7.2 OH per nm²", "note": "1s of C in pyridine, bonded to H and 2 C; counted from free pyridine's C bonded to H and 2 C (the one at 290.70 eV in r²SCAN, 1.39 and 1.39 Å from its heavy neighbours). Of its like atoms that share a line, only the one with the hole gives the shift. They differ in the gas, so a step to another member can include a change of atom.", "r²SCAN": 0.32, "HSE06": 0.35, "PBEsol": 0.23}, {"member": "amorphous SiO₂ with 4.1 OH per nm²", "note": "1s of C in pyridine (which has no bond to the surface), bonded to H and 2 C; counted from free pyridine's C bonded to H and 2 C (the one at 290.70 eV in r²SCAN, 1.39 and 1.39 Å from its heavy neighbours); its sort is unchecked against measurements. Of its like atoms that share a line, only the one with the hole gives the shift. They differ in the gas, so a step to another member can include a change of atom.", "r²SCAN": -0.14, "HSE06": -0.15, "PBEsol": -0.2}, {"member": "amorphous InGaZnO₄ with 6.9 OH per nm²", "note": "1s of C in pyridine, bonded to H and 2 C; counted from free pyridine's C bonded to H and 2 C (the one at 290.70 eV in r²SCAN, 1.39 and 1.39 Å from its heavy neighbours); its sort is unchecked against measurements. Of its like atoms that share a line, only the one with the hole gives the shift. They differ in the gas, so a step to another member can include a change of atom.", "r²SCAN": -0.47, "HSE06": -0.4, "PBEsol": -0.59}, {"member": "amorphous HfO₂ with 6.7 OH per nm²", "note": "1s of C in pyridine, bonded to H and 2 C; counted from free pyridine's C bonded to H and 2 C (the one at 290.70 eV in r²SCAN, 1.39 and 1.39 Å from its heavy neighbours); its sort is unchecked against measurements. Of its like atoms that share a line, only the one with the hole gives the shift. They differ in the gas, so a step to another member can include a change of atom.", "r²SCAN": -0.73, "HSE06": -0.7, "PBEsol": -0.84}, {"member": "amorphous Ta₂O₅ with 4.7 OH per nm²", "note": "1s of C in pyridine, bonded to H and 2 C; counted from free pyridine's C bonded to H and 2 C (the one at 290.70 eV in r²SCAN, 1.39 and 1.39 Å from its heavy neighbours); its sort is unchecked against measurements. Of its like atoms that share a line, only the one with the hole gives the shift. They differ in the gas, so a step to another member can include a change of atom.", "r²SCAN": -0.72, "HSE06": -0.69, "PBEsol": -0.79}], "agreement": {"margin": 0.1, "all methods": {"on_each_member's_sign": {"agree": 5, "disagree": 0}, "on_each_pair's_order": {"agree": 9, "disagree": 0, "too_close_to_tell": 1}}, "HSE06 against r²SCAN": {"on_each_member's_sign": {"agree": 5, "disagree": 0}, "on_each_pair's_order": {"agree": 9, "disagree": 0, "too_close_to_tell": 1}, "mean_difference": 0.03, "mean_absolute_difference_as_percent_of_the_mean_size": 7.1, "mean_absolute_difference_in_changes_between_members_as_percent_of_their_mean_size": 6.0}, "PBEsol against r²SCAN": {"on_each_member's_sign": {"agree": 5, "disagree": 0}, "on_each_pair's_order": {"agree": 9, "disagree": 0, "too_close_to_tell": 1}, "mean_difference": -0.09, "mean_absolute_difference_as_percent_of_the_mean_size": 18.9, "mean_absolute_difference_in_changes_between_members_as_percent_of_their_mean_size": 6.0}}}, {"quantity": "shift from the substrate's own line, of a surface atom that the species has changed, in eV", "methods_and_checks": ["Plane-wave PAW DFT in VASP 6.6.1, as the difference of total energies with and without a core hole, corrected on a surface for the hole's periodic images. Each functional takes the same structure, which r²SCAN+rVV10 in our DFT code relaxed, mostly from a learned potential's proposal. Each element's binding energies are tied to one measured line, so the functionals' agreement on their size shows little, and it's their changes between members that test them. The runs have a frozen core, and on our test molecules r²SCAN's 2p shifts of Al, Si, P and S were on average 6 to 7% larger than all-electron PySCF's, by up to 0.6 eV, and some metals' were off by as large a share or more. A small shift whose initial- and final-state parts nearly cancel can be off by a larger one. A member with unlike atoms of an element gives the sort that its note names. Unless the quantity names an element, that atom can be of another element from one member to the next, as the one that binds comes first. Outside metals each face has its own zero, its vacuum level, so a change of binding energy between faces includes that of their potentials, and spectra wouldn't show it as it stands. Members can differ in their site and coverage, and their own records have the known errors."], "members": [{"member": "amorphous Al₂O₃ with 7.2 OH per nm²", "note": "2p3/2 of surface Al bonded to 5 O, and to N of the species", "r²SCAN": 0.48, "HSE06": 0.49, "PBEsol": 0.45}, {"member": "amorphous InGaZnO₄ with 6.9 OH per nm²", "note": "2p3/2 of surface Zn bonded to 3 O, and to N of the species; its sort is unchecked against measurements", "r²SCAN": 0.01, "HSE06": 0.01, "PBEsol": 0.03}, {"member": "amorphous HfO₂ with 6.7 OH per nm²", "note": "4f7/2 of surface Hf bonded to 6 O, and to N of the species; its sort is unchecked against measurements", "r²SCAN": 0.25, "HSE06": 0.28, "PBEsol": 0.23}, {"member": "amorphous Ta₂O₅ with 4.7 OH per nm²", "note": "4f7/2 of surface Ta bonded to 5 O, and to N of the species; its sort is unchecked against measurements", "r²SCAN": -0.28, "HSE06": -0.31, "PBEsol": -0.27}], "agreement": {"margin": 0.1, "all methods": {"on_each_member's_sign": {"agree": 3, "disagree": 0, "too_close_to_tell": 1}, "on_each_pair's_order": {"agree": 6, "disagree": 0}}, "HSE06 against r²SCAN": {"on_each_member's_sign": {"agree": 3, "disagree": 0, "too_close_to_tell": 1}, "on_each_pair's_order": {"agree": 6, "disagree": 0}, "mean_difference": 0.0025, "mean_absolute_difference_as_percent_of_the_mean_size": 6.9, "mean_absolute_difference_in_changes_between_members_as_percent_of_their_mean_size": 7.5}, "PBEsol against r²SCAN": {"on_each_member's_sign": {"agree": 3, "disagree": 0, "too_close_to_tell": 1}, "on_each_pair's_order": {"agree": 6, "disagree": 0}, "mean_difference": -0.005, "mean_absolute_difference_as_percent_of_the_mean_size": 7.8, "mean_absolute_difference_in_changes_between_members_as_percent_of_their_mean_size": 7.1}}}]}